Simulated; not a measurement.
{"guest": "In", "face": "Mo(111)", "about": "In in place of Mo, from the face inwards. That bears on whether it gathers at the face of a growing film of Mo, or is buried in it. The face was cut from the crystal with a = 3.15 Å.", "method": "Plane-wave PAW DFT in VASP 6.6.1, with its usual datasets at 450 eV. rev-vdW-DF2 made the structures, from the proposals of the learned potential PET-MAD. RPBE, BEEF-vdW and r²SCAN+rVV10 are single points on those, with all lengths scaled to each one's own lattice. The face is an ideal one, in a small cell with no other defect, and energies are electronic unless they say otherwise. The slab is Mo36, 9.7 Å thick with its lowest 9 atoms held, in a cell of 0.52 nm² by 23.5 Å. Its k-mesh is 3×3 for structures and 5×5 for energies, which are extrapolated from a Gaussian smearing of 0.2 eV, and have a dipole correction. The slab's runs have no spin, and each state was tested for a magnet from one start in rev-vdW-DF2. As the clean slab relaxed, an atom moved by 0.34 Å from the ideal cut. Against rev-vdW-DF2's, lengths are +0.9% in RPBE, +0.6% in BEEF-vdW, +0.0% in r²SCAN+rVV10. The guest is counted from InH3 less 3/2 H2, in the gas, and the atom that it replaces from solid Mo.", "search": "One Mo atom was replaced in each of 4 of its planes. At each site, PET-MAD relaxed 32 starts up to 1.5 Å off the site, and DFT the lowest one or two that stayed within 2.4 Å of it and left the other atoms on theirs. Any structure in which whole planes of the film had slid was set aside, even if lower, since these values are for the unfaulted film. The guest may be lower between the atoms, on top of the face, or where a neighbour has filled the site, none of which is sought here, and nor is any barrier.", "known_errors": ["Our check against measurements, mostly quoted ones, had only lone atoms in pure metals, with no halogen and only two on a lattice site. It added the interstitials' zero-point energies. For the deepest H's energy against the enthalpy of solution in the bulk, in 14 cases (H), rev-vdW-DF2 was off by a mean 0.11 eV (24% of their mean size), and by 21% in the changes between them, which met our mark. The first figure is 42% in RPBE, 52% in BEEF-vdW and 23% in r²SCAN+rVV10. For the face's state against the deepest, beside the enthalpy of segregation, in 15 cases (C, S, Si and H), rev-vdW-DF2 was off by a mean 0.29 eV (23% of their mean size), and by 56% in the changes between them, which missed our mark. The first figure is 25% in RPBE, 25% in BEEF-vdW and 30% in r²SCAN+rVV10. Those on a lattice site were off by 0.70 eV (50%) and 0.75 eV (79%), against measurements that we had marked beforehand as weak.", "In random samples, the differences between a case's states and tops moved by a mean 0.01 eV (1% of their mean size) and at most 0.10 eV, in 174 cases, with two more k-points each way in rev-vdW-DF2. Lone atoms' formation energies then moved by a mean 0.01 eV (1% of their mean size) and at most 0.14 eV, in 171 cases. The Bader charges' grid wasn't tested.", "Our DFT code, a second code with its own datasets, differed on the energies between states and tops by a mean 0.02 eV (1% of their mean size) and at most 0.14 eV, in 122 cases, and in r²SCAN+rVV10 by a mean 0.02 eV (1% of their mean size) and at most 0.15 eV, in 122 cases. It didn't repeat the formation energies.", "On lattice sites, a larger slab moved those differences in rev-vdW-DF2 by a mean 0.11 eV (13% of their mean size) and at most 0.53 eV, in 18 cases, and the formation energies by a mean 0.09 eV (5% of their mean size) and at most 0.59 eV, in 20 cases.", "Between the atoms, a larger slab moved those differences in rev-vdW-DF2 by a mean 0.08 eV (4% of their mean size) and at most 0.37 eV, in 9 cases, and the formation energies by a mean 0.05 eV (4% of their mean size) and at most 0.20 eV, in 9 cases.", "With three times the starts, on the same potential, 1 of 119 states and 1 of 15 tops were new or over 0.05 eV lower."], "sites": [{"site_under_the_outermost_atoms_Å": 0.0, "the_guest_lies": "in the site", "formation_energy_eV": {"rev-vdW-DF2": -3.44, "RPBE": -2.87, "BEEF-vdW": -3.27, "r²SCAN+rVV10": -3.46, "range": "0.59 eV, 18% of their mean size", "signs": "agree"}, "energy_over_that_at_5.2_Å_eV": {"rev-vdW-DF2": -2.8, "RPBE": -2.72, "BEEF-vdW": -2.78, "r²SCAN+rVV10": -2.77, "range": "0.08 eV, 3% of their mean size", "signs": "agree"}, "in_rev-vdW-DF2": {"move_off_the_site_Å": 0.5, "height_over_the_clean_face's_outermost_atoms_Å": 0.5, "nearest_neighbours_Å": {"Mo": [2.91, 2.91, 2.91, 2.94, 3.22, 3.22, 3.22]}, "bader_charge_e": -0.02, "largest_move_of_a_film_atom_Å": 0.08, "it_and_its_neighbours_Å": "In 0.00 0.00 0.50; Mo 1.32 2.28 -0.74; Mo -2.64 0.00 -0.74; Mo 1.32 -2.29 -0.74; Mo 0.00 0.00 -2.44; Mo -1.26 2.18 -1.51; Mo 2.51 0.00 -1.51; Mo -1.26 -2.18 -1.51"}}, {"site_under_the_outermost_atoms_Å": 0.7, "the_guest_lies": "in the site", "formation_energy_eV": {"rev-vdW-DF2": -2.21, "RPBE": -1.71, "BEEF-vdW": -2.05, "r²SCAN+rVV10": -2.29, "range": "0.58 eV, 28% of their mean size", "signs": "agree"}, "energy_over_that_at_5.2_Å_eV": {"rev-vdW-DF2": -1.57, "RPBE": -1.56, "BEEF-vdW": -1.55, "r²SCAN+rVV10": -1.61, "range": "0.06 eV, 4% of their mean size", "signs": "agree"}, "in_rev-vdW-DF2": {"move_off_the_site_Å": 0.53, "height_over_the_clean_face's_outermost_atoms_Å": -0.2, "nearest_neighbours_Å": {"Mo": [2.79, 2.79, 2.79, 2.88, 2.88, 2.88, 3.19, 3.4, 3.4, 3.4]}, "bader_charge_e": -0.16, "largest_move_of_a_film_atom_Å": 0.21, "it_and_its_neighbours_Å": "In 0.00 0.00 -0.20; Mo -1.39 2.41 0.01; Mo -1.39 -2.41 0.01; Mo 2.78 0.00 0.01; Mo -2.58 0.00 -1.48; Mo 1.29 2.23 -1.48; Mo 1.29 -2.23 -1.48; Mo 0.00 0.00 -3.39; Mo -1.27 2.20 -2.45; Mo -1.27 -2.20 -2.45; Mo 2.55 0.00 -2.45"}}, {"site_under_the_outermost_atoms_Å": 2.5, "the_guest_lies": "in the site", "formation_energy_eV": {"rev-vdW-DF2": -0.51, "RPBE": -0.04, "BEEF-vdW": -0.37, "r²SCAN+rVV10": -0.59, "range": "0.55 eV, 146% of their mean size", "signs": "agree"}, "energy_over_that_at_5.2_Å_eV": {"rev-vdW-DF2": 0.12, "RPBE": 0.11, "BEEF-vdW": 0.13, "r²SCAN+rVV10": 0.1, "range": "0.03 eV, 26% of their mean size", "signs": "agree"}, "in_rev-vdW-DF2": {"move_off_the_site_Å": 0.01, "height_over_the_clean_face's_outermost_atoms_Å": -2.46, "nearest_neighbours_Å": {"Mo": [2.71, 2.78, 2.79, 2.79, 2.79, 2.86, 2.86, 2.86, 3.08, 3.08, 3.08, 3.12, 3.12, 3.12]}, "bader_charge_e": 0.0, "largest_move_of_a_film_atom_Å": 0.25, "it_and_its_neighbours_Å": "In 0.00 0.00 -2.46; Mo 0.00 0.00 0.25; Mo 0.00 0.00 -5.24; Mo -2.65 0.00 -3.35; Mo 1.32 2.29 -3.35; Mo 1.32 -2.29 -3.35; Mo -1.31 2.28 -1.35; Mo -1.31 -2.28 -1.35; Mo 2.63 0.00 -1.35; Mo -2.51 0.00 -0.68; Mo 1.25 2.17 -0.68; Mo 1.25 -2.17 -0.68; Mo -1.28 2.22 -4.24; Mo -1.28 -2.22 -4.24; Mo 2.56 0.00 -4.24"}}, {"site_under_the_outermost_atoms_Å": 5.2, "the_guest_lies": "in the site", "formation_energy_eV": {"rev-vdW-DF2": -0.64, "RPBE": -0.15, "BEEF-vdW": -0.49, "r²SCAN+rVV10": -0.68, "range": "0.53 eV, 108% of their mean size", "signs": "agree"}, "in_rev-vdW-DF2": {"move_off_the_site_Å": 0.12, "height_over_the_clean_face's_outermost_atoms_Å": -5.08, "nearest_neighbours_Å": {"Mo": [2.76, 2.77, 2.8, 2.8, 2.8, 2.82, 2.82, 2.82, 3.11, 3.11, 3.12, 3.24, 3.24, 3.24]}, "bader_charge_e": -0.1, "largest_move_of_a_film_atom_Å": 0.15, "it_and_its_neighbours_Å": "In 0.00 0.00 -5.08; Mo 0.00 0.00 -7.84; Mo 0.00 0.00 -2.30; Mo -1.33 2.30 -4.21; Mo 2.66 0.00 -4.21; Mo -1.33 -2.30 -4.21; Mo 1.31 2.27 -6.12; Mo -2.62 0.00 -6.12; Mo 1.31 -2.27 -6.12; Mo 1.28 2.21 -3.30; Mo -2.56 0.00 -3.30; Mo 1.28 -2.21 -3.30; Mo -1.28 2.22 -7.06; Mo 2.56 0.00 -7.05; Mo -1.28 -2.22 -7.06"}}], "run_times": ["rev-vdW-DF2 single points on a crystal at several volumes in VASP (1 atoms): 353 s on 16 vCPUs (AMD EPYC).", "RPBE single points on a crystal at several volumes in VASP (1 atoms): 25 s on 16 vCPUs (AMD EPYC).", "BEEF-vdW single points on a crystal at several volumes in VASP (1 atoms): 420 s on 16 vCPUs (AMD EPYC).", "r²SCAN+rVV10 single points on a crystal at several volumes in VASP (1 atoms): 94 s on 16 vCPUs (AMD EPYC).", "a search with the learned potential PET-MAD, 5 runs (36 atoms): 33 to 51 s each on 16 vCPUs (AMD EPYC).", "rev-vdW-DF2 relaxation of a slab in VASP, with the learned potential PET-MAD choosing the steps, 6 runs (36 atoms): 427 to 806 s each on 16 vCPUs (AMD EPYC, Intel Xeon).", "rev-vdW-DF2 single point on a slab in VASP, with Bader's charges by critic2, 5 runs (36 atoms): 426 to 742 s each on 16 vCPUs (AMD EPYC, Intel Xeon).", "RPBE, BEEF-vdW and r²SCAN+rVV10 single points on a slab in VASP, 5 runs (36 atoms): 1,402 to 3,251 s each on 16 vCPUs (AMD EPYC, Intel Xeon).", "rev-vdW-DF2 test for spin in VASP, 5 runs (36 atoms): 1,197 to 5,574 s each on 16 vCPUs (AMD EPYC, Intel Xeon).", "rev-vdW-DF2 relaxation of a molecule, and its single points in four functionals, in VASP, 2 runs (2 to 4 atoms): 132 to 344 s each on 16 vCPUs (AMD EPYC)."]}